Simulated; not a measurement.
{"formula": "ZnPt3O6", "space_group": "Cmmm", "property": "point defect", "of": {"defect": "O vacancy", "site": ["O", "8p", 0.211, 0.3722, 0]}, "method": {"name": "DD-RSH-CAM supercell at one k-point, with the atoms held where r²SCAN left them after a search in PBEsol, and corrected for its size", "program": "VASP 6.6.1, with our DFT code for the band gap and the permittivities, and pydefect 0.10.1 for the correction", "known_error": "Seven anion vacancies' levels were 0.2 eV from measured ones on average."}, "notes": ["The remaining notes are on the crystal's structure and ground state.", "The gap of an oxide of Zn, Cd, In or tetravalent Sn in r²SCAN is often half the real one."], "caution": "Some of these results are doubtful; see the notes after them.", "values": {"host_band_gap_eV": 1.36, "stable_charges": [0, -1, -2], "further_charges_may_be_stable": true, "transition_levels": [{"charges": "0/-1", "above_valence_band_eV": 0.3, "below_conduction_band_eV": 1.06}, {"charges": "-1/-2", "above_valence_band_eV": 1.25, "below_conduction_band_eV": 0.11}]}, "structure": {"cell": {"a": 7.112, "b": 9.937, "c": 3.173}, "sites": [["Zn", "2a", 0, 0, 0], ["Pt", "2b", 0.5, 0, 0], ["Pt", "4f", 0.25, 0.25, 0.5], ["O", "4j", 0, 0.1493, 0.5], ["O", "8p", 0.211, 0.3722, 0]], "relaxed_in": "r²SCAN", "starting_structure": "a calculated one from the Materials Project"}, "ground_state": {"method": "r²SCAN", "program": "our DFT code", "energy_above_hull_meV_per_atom": 0, "magnetic_order": "none"}, "notes_on_the_results": {"notes": ["Charges from +2 to −4 were calculated, in a supercell of 80 atoms whose images lie 9.5 Å apart. There, at one mean-value k-point, away from Γ, VASP relaxed 20 defect structures with PBEsol, and then, with r²SCAN, the best at each charge that the defect held. A relaxation stops, often at its first step in the second functional, once it is predicted to gain under 4 meV more in the first or 8 meV in the second, and that gain is counted. One that runs out of steps may have up to 50 meV left. The size correction (after Kumagai and Oba) uses a static permittivity of 13.4 to 19.5 by axis. Of two sites it is on the one that is lowest at a charge of 0, by 0.64 eV in PBEsol. Its other charges were started only there, and on another site its levels may differ.", "VASP then ran DD-RSH-CAM on four of the defect's structures and on the perfect cell, with the atoms held. Those are the states that were stable in r²SCAN or might become so, and the hybrid hasn't tested any other charge. The valence-band top is the perfect cell's highest level, moved by r²SCAN's step from its k-point to the true top, and the gap of 1.4 eV is DD-RSH-CAM's by our DFT code. These values leave out spin–orbit coupling, which narrows the ground state's gap by 0.07 eV. DD-RSH-CAM's share of exact exchange falls from 100% at short range to 9% at long range, which is the inverse of the crystal's electronic permittivity, and is half way between at 0.3 Å. Where a band edge is made of d levels whose shell isn't full, DD-RSH-CAM's gap can be far too wide: by 1 to 3 eV in the monoxides from MnO to NiO (Liu et al., 2020, J. Phys.: Condens. Matter 32, 015502). In our tests it is 0.7 eV too wide in TiO₂, whose shell is empty, and in LiCoO₂, whose cobalt has no moment, it is 6.5 eV where HSE06 gives 4.2.", "A carrier is widely spread in the hybrid. In so small a cell its exchange with itself and the size correction then make its level too deep, so that isn't settled.", "A charge of −3 isn't counted, since its last carriers are probably the band's own, which only so small a cell holds near the defect.", "As the Fermi level rises through the gap, the defect's charge seems to go from 0 to −1, then −2, then −3. (0/−1) lies 0.30 eV above the valence-band top and 1.06 eV below the conduction-band bottom. (−1/−2) lies 1.25 eV above the valence-band top and 0.11 eV below the conduction-band bottom. (−2/−3) isn't settled, and came out 1.31 eV above the valence-band top and 0.04 eV below the conduction-band bottom. No positive state was found to be stable in the gap.", "Counting from the valence-band top, the study from r²SCAN's energies, in HSE06's gap of 1.2 eV, has (0/−1) at 0.50 eV; (−1/−2) at 1.06 eV. That puts (0/−1) 0.72 eV and (−1/−2) 0.17 eV below HSE06's conduction-band bottom. Not all of that study's levels are settled.", "At a charge of 0, its 3 nearest Pt (at first 1.97 to 2.02 Å away) move by 0.1 to 0.3 Å inwards. At a charge of −1, with one unpaired electron and 57% of the atoms' spin on two Pt, its 3 nearest Pt (at first 1.97 to 2.02 Å away) move about 0.2 Å inwards. At a charge of −2, its 3 nearest Pt (at first 1.97 to 2.02 Å away) move about 0.2 Å inwards. At a charge of −3, with one unpaired electron and 40% of the atoms' spin on one Pt, its 3 nearest Pt (at first 1.97 to 2.02 Å away) move about 0.25 Å inwards.", "At a charge of −2, DD-RSH-CAM leaves a force of 1.1 eV/Å, net of any in the perfect cell, on an atom, so that state might gain up to some tenths of an eV by relaxing. At a charge of −3 a carrier has a wide orbital, which in so small a cell gains up to 0.18 eV too much by exchange with itself, so it may be bound that much less.", "This method has missed carriers that trap themselves on low-spin Co in its oxides, so it may miss one on Pt here, and a level near a band edge may in truth be deeper. That near the conduction-band bottom, and at so high a charge, (−1/−2) and (−2/−3) may not lie in the gap at all, given the error of the correction for the cell's size."]}, "run_times": {"this_property": ["Our DFT code, r²SCAN DFPT permittivity and Born charges with their ground state (10 atoms, 336 k-points, 1,344-point k-mesh for the density and further k-points of its own for the field's response): 2.6 min on 16 vCPUs (AMD EPYC).", "Our DFT code, RPA@r²SCAN dielectric matrix at one q-point with its ground state (10 atoms, 9 k-points, 1,006 empty bands, 150 eV screening cutoff): 12 s on 16 vCPUs (AMD EPYC).", "Our DFT code, DD-RSH-CAM single point (10 atoms, 150 k-points): 55 s on 16 vCPUs (AMD EPYC).", "Our DFT code, DD-RSH-CAM's screened stand-in single point with band energies (10 atoms, 150 k-points, bands at 4 k-points): 1.7 min on 16 vCPUs (AMD EPYC).", "Our DFT code, r²SCAN single point (10 atoms, 105 k-points): 8 s on 4 vCPUs (AMD EPYC).", "Our DFT code, HSE06 single point with band energies (10 atoms, 150 k-points, bands at 4 k-points): 80 s on 16 vCPUs (AMD EPYC).", "Our DFT code, r²SCAN single point with band energies (10 atoms, 150 k-points, bands at 4 k-points): 10 s on 4 vCPUs (AMD EPYC).", "Our DFT code, r²SCAN DFPT Γ-point phonons, permittivity and Born charges with their ground state (10 atoms, 336 k-points, 1,344-point k-mesh for the density and further k-points of its own for the field's response): 2.2 min on 16 vCPUs (AMD EPYC).", "pydefect, finite-size charge corrections, 22 runs: 2 to 3 s each on 4 vCPUs, summing to 54 s.", "Its runs, timed or not, include those on the perfect crystal, and the semilocal search for the defect's structures."]}}